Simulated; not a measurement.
{"formula": "Sr2CaMoO6", "space_group": "C2/m", "property": "band gap", "method": {"name": "HSE06, without phonons or spin–orbit coupling, but for the values that name the coupling", "program": "dft", "known_error": "In our tests on 25 oxides of early transition metals to which it gave 2 to 4 eV, HSE06 missed the measured gap, mostly an edge of absorption, by 0.4 eV on average, and was usually too wide."}, "notes": ["Coordinates of k are in the reciprocal axes of the conventional cell."], "structure": {"cell": {"a": 9.947, "b": 5.778, "c": 5.852, "beta": 124.75}, "sites": [["Sr", "4i", 0.2472, 0, 0.734], ["Ca", "2a", 0, 0, 0], ["Mo", "2d", 0, 0.5, 0.5], ["O", "4i", 0.2755, 0, 0.1862], ["O", "8j", 0.0505, 0.2669, 0.3255]], "relaxed_in": "r²SCAN", "starting_structure": "a calculated one from the Open Quantum Materials Database"}, "values": {"band_gap_eV": 3.68, "gap_type": "indirect, but nearly direct", "valence_top_at": "zone-boundary point k = (0, 0, 0.5)", "conduction_bottom_at": "zone-boundary point k = (1, 0, 0)", "least_direct_gap_eV": 3.71, "least_direct_gap_at": "zone-boundary point k = (1, 0, 0)", "band_gap_with_spin_orbit_eV": 3.68}, "measured": ["Measured on Sr2CaMoO6 (P21/c): band gap 2.7 eV (powder, diffuse reflectance).", "Measured on Sr2CaMoO6 (P21/c): optical gap 2.7 eV (at room temperature, from the onset of optical absorption)."], "ground_state": {"method": "r²SCAN", "program": "dft", "energy_above_hull_meV_per_atom": 10, "band_gap_eV": 2.67, "magnetic_order": "none"}, "notes_on_the_results": {"notes": ["Spin–orbit coupling doesn't change the gap in r²SCAN on this structure, and so is taken not to change HSE06's.", "The remaining notes are on the crystal's structure and ground state.", "The crystal's relaxation began in space group P-1 with 10 atoms in the primitive cell, and ended within 0.03 Å of the higher symmetry of space group C2/m.", "The crystal lies 10 meV per atom above another structure of this formula, a measured one (COD 1536764) in space group P2_1/c."]}, "run_times": {"this_property": ["HSE06 single point with band energies (10 atoms, 4×4×4 k-mesh, bands at 2 k-points): 21 s on 16 vCPUs (Intel Xeon).", "r²SCAN+SOC single point with band energies (10 atoms, 4×4×4 k-mesh, with a search for the band edges over many further k-points): 16 s on 16 vCPUs (Intel Xeon).", "Together these used 9.9 vCPU-minutes.", "Of these, the runs added for a study of the band edges with spin–orbit coupling (methods run: r²SCAN+SOC) used 4.3 vCPU-minutes.", "A calculation may also rest on runs that weren't added for it."]}}